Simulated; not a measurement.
{"formula": "ZnP2", "space_group": "P4_32_12", "property": "point defect", "of": {"defect": "Ge on P's site", "site": ["P", "8b", 0.1808, 0.6967, 0.441]}, "method": {"name": "r²SCAN supercell at one k-point, searched from several starting structures in PBEsol, corrected for its size, and set against HSE06's band edges", "program": "VASP 6.6.1, with our DFT code for the band edges and the permittivity, and pydefect 0.10.1 for the correction", "known_error": "Twenty-four acceptors' levels were 0.26 eV from measured ones on average, and mostly too deep; formation energies were 0.5 eV off for Schottky and Frenkel pairs, nearly all in halides, and a like calculation of neutral oxygen vacancies was 0.8 eV off."}, "notes": ["Only the nearest neighbours are listed, so longer bonds may be left out.", "The remaining notes are on the crystal's structure and ground state.", "The gap in r²SCAN is typically 20 to 30% too narrow, by our tests."], "structure": {"cell": {"a": 5.059, "c": 18.432}, "sites": [["Zn", "8b", 0.1374, 0.3457, 0.1991], ["P", "8b", 0.0087, 0.0178, 0.374], ["P", "8b", 0.1808, 0.6967, 0.441]], "relaxed_in": "r²SCAN", "starting_structure": "a measured one from the Crystallography Open Database"}, "values": {"host_band_gap_eV": 2.15, "stable_charges": [1, 0, -1], "transition_levels": [{"charges": "+1/0", "above_valence_band_eV": 0.35, "below_conduction_band_eV": 1.8}, {"charges": "0/-1", "above_valence_band_eV": 0.86, "below_conduction_band_eV": 1.28}], "formation_energy_with_fermi_level_at_valence_band_top_eV": {"+1": 0.87, "0": 1.22, "-1": 2.08}, "formation_energy_with_fermi_level_in_mid_gap_eV": 1.01, "growth_for_these_energies": {"favours_the_defect": "most", "chemical_potentials_from_elements_at_0_K_eV": {"Ge": -0.17, "P": -0.4}, "in_equilibrium_with": ["solid Zn₃P₂ from the Materials Project", "solid ZnGeP₂ from the Materials Project"]}, "unpaired_electrons": {"+1": 0, "0": 1, "-1": 0}, "capture_of_a_carrier": {"charge_before": 0, "captures": "electron", "zero_phonon_line_eV": 1.28, "relaxation_energy_eV": 0.17, "mean_phonon_energy_meV": 28, "huang_rhys_factor": 6.1, "classical_barrier_to_nonradiative_capture_eV": 1.83, "emission_peak_if_radiative_eV": 1.11, "emission_width_at_300_K_eV": 0.23}}, "ground_state": {"method": "r²SCAN", "program": "our DFT code", "energy_above_hull_meV_per_atom": 0, "magnetic_order": "none"}, "notes_on_the_results": {"notes": ["Charges from +1 to −1 were calculated, in a supercell of 96 atoms whose images lie 10.1 Å apart. There, at one mean-value k-point, away from Γ, VASP relaxed seven defect structures with PBEsol, and then, with r²SCAN, the best at each charge that the defect held. A relaxation stops, often at its first step in the second functional, once it is predicted to gain under 4 meV more in the first or 8 meV in the second, and that gain is counted. One that runs out of steps may have up to 50 meV left. The size correction (after Kumagai and Oba) uses a static permittivity of 9.5 to 10.2 by axis. Of two sites it is on the one that is lowest at a charge of −1, by 0.07 eV in PBEsol. Its other charges were started only there, and on another site its levels may differ.", "Aligned by the mean electrostatic potential, HSE06's valence-band top lies 0.30 eV below r²SCAN's, and its conduction-band bottom 0.20 eV above r²SCAN's, whose gap is 1.65 eV with the supercell's settings. Unless it is said below, a deep level stays put while those edges move, so its depth changes by that edge's shift.", "At a charge of −1, it has 2 P at 2.31 to 2.34 Å and 2 Zn at 2.37 to 2.41 Å, where P had 2 P at 2.17 to 2.22 Å and 2 Zn at 2.35 to 2.40 Å. At a charge of 0, with one unpaired electron and 34% of the atoms' spin on one Ge, it has 2 P at 2.32 Å and 2 Zn at 2.48 Å, where P had 2 P at 2.17 to 2.22 Å and 2 Zn at 2.35 to 2.40 Å. At a charge of +1, it has 2 P at 2.31 Å and 2 Zn at 2.48 to 2.65 Å, where P had 2 P at 2.17 to 2.22 Å and 2 Zn at 2.35 to 2.40 Å.", "At a charge of 0 the defect can capture an electron from the conduction-band bottom, which frees 1.28 eV. The atoms then move, by 1.7 amu^½ Å in mass-weighted distance, and give 0.17 eV to phonons, so the emission peaks at 1.11 eV. By the forces that set off that motion, the phonons' mean energy is 28 meV, and so the Huang–Rhys factor is 6.1. That makes the band 0.16 eV wide at half its height in the cold, and 0.23 eV at 300 K. The two states' parabolas cross 1.8 eV up, which is the classical barrier to capture without light. Any error in HSE06's gap passes into these energies. Stiff modes rule the phonons' mean energy, so the Huang–Rhys factor is a lower bound. In our tests in GaN, this method's emission peaks were 0.15 to 0.9 eV too low.", "With the Fermi level less than 0.06 eV below the conduction-band bottom its energy is below zero, so it would form until it had pushed the Fermi level back."]}, "run_times": {"this_property": ["Our DFT code, r²SCAN single point (24 atoms, 32 k-points): 16 s on 4 vCPUs (AMD EPYC).", "Our DFT code, HSE06 single point with band energies (24 atoms, 36 k-points, bands at 1 k-point): 2.8 min on 16 vCPUs (AMD EPYC).", "Our DFT code, r²SCAN single point with band energies (24 atoms, 36 k-points, bands at 4 k-points): 17 s on 4 vCPUs (AMD EPYC).", "Our DFT code, r²SCAN DFPT Γ-point phonons, permittivity and Born charges with their ground state (24 atoms, 32 k-points, further k-points of its own for the field's response): 2.4 min on 16 vCPUs (AMD EPYC).", "pydefect, finite-size charge corrections, 9 runs: 2 to 3 s each on 4 vCPUs, summing to 21 s.", "Its runs, timed or not, include those on the perfect crystal, and any on an element, but not those behind its hull of competing phases."]}}